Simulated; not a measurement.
{"what": "The passage of one F atom through monolayer h-BN with a four-atom hole (one N and its three neighbours).", "series": ["Non-metal atoms through monolayer h-BN with a four-atom hole (one N and its three neighbours) (the atom changes)", "F atoms through openings in monolayer h-BN (the opening changes)"], "method": "Plane-wave PAW DFT in VASP 6.6.1, with Gaussian smearing of 0.01 eV, and a correction of the energy for the cell's dipole. Structures, and every value that names no other method, are from r²SCAN+rVV10 on Γ alone, at its own lattice constant. Structures, paths and vibrations are on quicker settings (450 eV, coarser grids and softer datasets), and the values under energies are single points at 500 eV. At each minimum and top the next lower total moment was tried too. So was the next higher, if the free guest and the empty sheet have that much, if moments were opposed, or if the gap for turning a spin was under 1.2 eV. Where a low-lying state had two or more unpaired electrons on separate atoms, one start with those opposed was tried as well. The values of HSE06+D3(BJ), rev-vdW-DF2, RPBE+D3(0) are single points at those structures, from r²SCAN+rVV10's lowest spin state and any of another total within 0.4 eV, and not their own minima or saddles. D3 is added by the library dftd3, with no three-body term. The periodic cell is neutral, with one guest, and the sheet free-standing, with no substrate or field. Spin is collinear, with no spin–orbit coupling. Energies are static, with no zero-point or thermal terms, except where they say so.", "search": "The learned potential PET-MAD-S 1.6 proposed the structures: it dropped the atom on up to ten spots of each face (or of one, where they're alike) and put it at 16 random places in the sheet, all within 3.1 Å of the defect's middle, and relaxed 3 ways through, of which 1 had its minima relaxed in DFT. The minima and tops given here were then relaxed in r²SCAN+rVV10, with every atom free and the cell fixed, by our own optimiser. A hop's images were roughly relaxed across it, each with a spring to its proposed place, and its saddle was then converged with no spring. A saddle's order was tested only in the guest's own vibrations. The atom was also dropped into the widest channel in r²SCAN+rVV10 itself, and straight over the potential's best landing if that lay within the sheet and no other drop had reached it. The potential disfavours an unbonded atom, so DFT also tried it in the widest straight channel, which promised no lower way. The path is the lowest over all those hops, which may be joined through copies by symmetry. Hops that looked far lower than the highest weren't climbed. No path was tried on which the atom stays behind in place of one of the sheet's, or carries one away, so a lower route may exist.", "lab_check": "This kind missed its only measured barrier: r²SCAN+rVV10 gives 4.2 eV for H through flat graphene, four times the 1.0 eV that one lab infers for it (Sun et al., arXiv:1912.09220), perhaps of another process. H's binding to graphene is within 3% of a value inferred from its lifetime on graphite, and Si's bond in graphene's vacancy within 4% of its imaged length. Six of seven observed sites or moments are right. The exception is H on h-BN, which is seen on B in a thin film, and here rests unbonded. Nothing is checked for the chalcogenides, or for a barrier at a defect.", "known_errors": "The search can miss a lower path or minimum. Two random cases that were searched again, harder and from another seed, gave the same within 1 meV, which is too few to say how often. The cell's size is still untested for atoms. The other functionals are at the main one's lattice constant, so part of their spread is strain. In graphene and h-BN, RPBE gains about 0.8 eV for each Å by which the sheet's bonds lengthen in all, which can be most of a low barrier, and rev-vdW-DF2 a third of that. ", "definitions": "A minimum counts if the guest has pulled none of the sheet's atoms from its place and lies within 3.9 Å of the defect's axis, or else only where no other was found. A landing is the lowest such one that an atom dropped from that side relaxed into, which can lie within the sheet, or any lower one on the paths at over 0.5 Å from the middle on that side, if the way from there has the same top. A barrier is the path's top over that landing, so it leaves out the energy to get away again afterwards. The binding energy is the free atom's and the empty sheet's, less that of the deepest minimum that counts, which needn't lie on the path. A height is over the sheet's middle plane, as that lies about the atom. ", "doubts": ["Some of these results are doubtful; see the notes after them."], "empty_sheet": {"cell": "B33N35", "lattice_constant_A": 2.498, "faces_are_alike": true, "widest_straight_channel_radius_to_the_nuclei_A": 2.3, "buckling_A": 0.0, "cell_moment_muB": 0, "gap_between_the_cells_levels_at_Γ_eV": {"r²SCAN+rVV10": 2.36, "HSE06+D3(BJ)": 3.55}, "about": "It was relaxed from the lowest form that an earlier search, in our DFT code, had found from starts near the plain cut. One whose atoms have hopped to other sites could be lower.", "largest_move_as_the_opening_relaxed_A": 0.48}, "free_atom_moment_muB": {"r²SCAN+rVV10": 1.0, "HSE06+D3(BJ)": 1.0, "rev-vdW-DF2": 1.0, "RPBE+D3(0)": 1.0}, "outcome": "In r²SCAN+rVV10 the top lies 3.1 eV under the free atom, so the barrier and any rate are only those of moving between two bound sites, and not of getting free. In r²SCAN+rVV10 the opening holds the atom 2.0 eV more tightly than the perfect sheet's face does, so getting away costs more than passing.", "energies": {"barrier_from_above_eV": {"r²SCAN+rVV10": 0.51, "HSE06+D3(BJ)": 0.66, "rev-vdW-DF2": 0.64, "RPBE+D3(0)": 0.79}, "binding_energy_eV": {"r²SCAN+rVV10": 3.62, "HSE06+D3(BJ)": 3.49, "rev-vdW-DF2": 3.52, "RPBE+D3(0)": 3.18}, "top_over_the_free_atom_eV": {"r²SCAN+rVV10": -3.11, "HSE06+D3(BJ)": -2.83, "rev-vdW-DF2": -2.88, "RPBE+D3(0)": -2.39}, "deepest_minimum_over_half_a_molecule_of_F₂_eV": {"r²SCAN+rVV10": -2.78, "HSE06+D3(BJ)": -2.73, "rev-vdW-DF2": -2.34, "RPBE+D3(0)": -2.2}, "top_over_half_a_molecule_of_F₂_eV": {"r²SCAN+rVV10": -2.27, "HSE06+D3(BJ)": -2.07, "rev-vdW-DF2": -1.7, "RPBE+D3(0)": -1.41}, "deepest_minimum_over_an_adatom_on_the_perfect_sheet_eV": {"r²SCAN+rVV10": -1.99, "HSE06+D3(BJ)": -2.4, "rev-vdW-DF2": -1.43, "RPBE+D3(0)": -1.39}, "top_over_an_adatom_on_the_perfect_sheet_eV": {"r²SCAN+rVV10": -1.48, "HSE06+D3(BJ)": -1.75, "rev-vdW-DF2": -0.8, "RPBE+D3(0)": -0.59}}, "agreement": {"barrier_from_above": "The 4 functionals span 0.28 eV (55% of r²SCAN+rVV10's value), and agree on the sign.", "binding_energy": "The 4 functionals span 0.44 eV (12% of r²SCAN+rVV10's value), and agree on the sign.", "top_over_the_free_atom": "The 4 functionals span 0.72 eV (23% of r²SCAN+rVV10's value), and agree on the sign.", "note": "At the top the sheet's bonds are 0.48 Å shorter in all than at the landing. By a fit across our cases, that alone raises RPBE+D3(0)'s value by about 0.4 eV, as the sheet isn't at its own lattice constant, so the spread here isn't that of the fully relaxed methods."}, "the_guest's_vibrations_per_cm": {"about": "Harmonic, and negative where imaginary. The sheet is held still, so the top's lowest, which is taken as the one along the path, can be real. Those under about 100, or 200 for H, are within the noise.", "at_the_landing_from_above": [193, 366, 734], "at_the_top": [-71, 481, 842]}, "what_zero_point_energy_would_add_to_the_barrier_eV": 0.0, "rates": {"about": "Passages a second of an atom at the upper landing, by harmonic transition-state theory with no tunnelling: the prefactor times exp(−barrier/kT). The prefactor has only the guest's own vibrations and zero-point energy, with the sheet held still and soft or imaginary modes taken as at least 50 cm⁻¹, so it's rough, by a factor of ten or more. It leaves out getting away on the far side, and the atom's leaving, pairing or etching the sheet by easier ways.", "at_25_C": {"log10_of_the_prefactor_per_s": 12.5, "log10_of_the_rate_per_s": {"r²SCAN+rVV10": 3.9, "HSE06+D3(BJ)": 1.3, "rev-vdW-DF2": 1.7, "RPBE+D3(0)": -0.9}, "spread_in_decades": 4.7}, "at_400_C": {"log10_of_the_prefactor_per_s": 12.6, "log10_of_the_rate_per_s": {"r²SCAN+rVV10": 8.7, "HSE06+D3(BJ)": 7.6, "rev-vdW-DF2": 7.8, "RPBE+D3(0)": 6.7}, "spread_in_decades": 2.1}}, "landing_from_above": {"height_A": 1.14, "nearest_neighbours_A": {"B": [1.35]}, "moment_in_the_guest's_paw_sphere_muB": 0.0, "guest_bader_charge_e": -0.84, "largest_move_of_a_sheet_atom_A": 1.28, "sheet_bonds_opened": ["B–N from 1.66 to 3.34 Å"], "cell_moment_muB": {"r²SCAN+rVV10": 1.0, "HSE06+D3(BJ)": 1.0, "rev-vdW-DF2": 1.0, "RPBE+D3(0)": 1.0}, "gap_between_the_cells_levels_at_Γ_eV": {"r²SCAN+rVV10": 0.89, "HSE06+D3(BJ)": 1.9}}, "top_of_the_path": {"height_A": 0.01, "nearest_neighbours_A": {"B": [1.32]}, "moment_in_the_guest's_paw_sphere_muB": 0.0, "guest_bader_charge_e": -0.84, "largest_move_of_a_sheet_atom_A": 1.2, "sheet_bonds_opened": ["B–N from 1.66 to 3.35 Å"], "cell_moment_muB": {"r²SCAN+rVV10": 1.0, "HSE06+D3(BJ)": 1.0, "rev-vdW-DF2": 1.0, "RPBE+D3(0)": 1.0}, "gap_between_the_cells_levels_at_Γ_eV": {"r²SCAN+rVV10": 0.98, "HSE06+D3(BJ)": 2.01}, "energy_of_deforming_the_sheet_alone_eV": 3.44}, "held_in_the_widest_channel": {"about": "In r²SCAN+rVV10 on the quicker settings, with the atom held at the height at which that is narrowest, and all else roughly relaxed on a spring. It needn't be a minimum or a saddle.", "over_the_free_atom_eV": 0.29}, "path": {"about": "From above to below, in r²SCAN+rVV10 on the quicker settings. Energies count from the landing from above, and the images' include the smearing's entropy. Images are only roughly relaxed, on springs, and can lie a few per cent over a saddle. Of two humps in a hop that mirror each other only one was climbed.", "steps": [{"minimum_eV": 0.0, "height_A": 1.14, "nearest_neighbours_A": {"B": [1.35]}}, {"hop": "climbed", "top_eV": 0.55, "images_height_A": [1.14, 0.7, 0.01, -0.71, -1.14], "images_eV": [0.0, 0.19, 0.55, 0.19, 0.0], "images_cell_moment_muB": [1.0, 1.0, 1.0, 1.0, 1.0]}, {"minimum_eV": 0.0, "height_A": -1.14, "nearest_neighbours_A": {"B": [1.35]}}], "crosses_this_far_from_the_axis_A": 0.1}, "structures": {"about": "Cartesian positions in Å, from r²SCAN+rVV10, of the guest and then of 24 of the sheet's atoms about its way.", "cell": [[14.99, 0.0, 0.0], [-7.495, 12.982, 0.0], [0.0, 0.0, 14.0]], "empty": ["B -2.51 2.80 0.00", "N -1.39 1.83 0.00", "N -2.48 4.26 0.00", "B 1.17 -3.57 0.00", "N 0.88 -2.12 0.00", "N 2.28 0.29 0.00", "B 0.00 2.40 0.00", "N 1.39 1.83 0.00", "N 0.00 4.06 0.00", "B 2.08 -1.20 0.00", "N 3.52 -2.03 0.00", "B 3.68 0.77 0.00", "B 2.51 2.80 0.00", "N 3.78 2.18 0.00", "N -4.93 0.02 0.00", "N -2.44 -4.28 0.00", "N -3.52 -2.03 0.00", "B -3.67 0.77 0.00", "N -2.28 0.29 0.00", "N -3.78 2.18 0.00", "B -1.17 -3.57 0.00", "N 0.00 -4.37 0.00", "B -2.08 -1.20 0.00", "N -0.88 -2.12 0.00"], "landing_from_above": ["F 0.11 -0.06 1.22", "B -2.50 2.80 -0.05", "N -1.38 1.87 -0.02", "N -2.47 4.26 -0.04", "B 1.16 -3.46 -0.02", "N 0.63 -2.00 0.02", "N 2.05 0.46 0.02", "B 0.02 2.46 0.03", "N 1.40 1.90 0.06", "N 0.02 4.07 0.04", "B 1.03 -0.59 0.40", "N 3.92 -2.26 0.50", "B 3.58 0.72 -0.03", "B 2.52 2.82 0.00", "N 3.76 2.14 -0.06", "N -4.92 0.01 -0.04", "N -2.44 -4.30 0.00", "N -3.52 -2.05 0.04", "B -3.68 0.77 -0.05", "N -2.31 0.26 -0.02", "N -3.78 2.18 -0.09", "B -1.18 -3.59 0.00", "N 0.03 -4.33 -0.06", "B -2.12 -1.24 0.03", "N -0.94 -2.16 0.06"], "top_of_the_path": ["F -0.10 0.06 0.00", "B -2.51 2.83 0.01", "N -1.34 2.02 -0.02", "N -2.48 4.29 0.00", "B 1.16 -3.50 0.01", "N 0.66 -2.05 -0.01", "N 2.11 0.46 -0.01", "B 0.04 2.53 -0.01", "N 1.42 1.92 0.00", "N 0.03 4.12 -0.02", "B 1.04 -0.60 -0.01", "N 3.92 -2.26 -0.50", "B 3.61 0.74 0.01", "B 2.54 2.84 0.03", "N 3.79 2.15 0.05", "N -4.95 0.00 0.01", "N -2.44 -4.32 0.03", "N -3.55 -2.09 -0.02", "B -3.71 0.76 0.01", "N -2.42 0.15 -0.01", "N -3.78 2.18 0.03", "B -1.18 -3.62 0.03", "N 0.03 -4.36 0.05", "B -2.17 -1.30 -0.01", "N -0.96 -2.19 0.00"]}, "notes_on_the_results": {"doubts": ["1 of the proposed minima didn't relax in DFT, and could be lower."]}, "run_times": ["r²SCAN+rVV10 relaxations of the perfect sheet's unit in VASP, at eight lattice constants (2 atoms): 412 s on 8 vCPUs (AMD EPYC).", "r²SCAN+rVV10 relaxation in VASP, with any trials of other spin states, 7 runs (68 to 69 atoms): 236 to 22,812 s each on 16 vCPUs (AMD EPYC, Intel Xeon).", "a search for resting places and paths, by the learned potential PET-MAD-S 1.6 (69 atoms): 213 s on 8 vCPUs (Intel Xeon).", "r²SCAN+rVV10 relaxation of one image across its path, in VASP, 5 runs (69 atoms): 928 to 2,207 s each on 16 vCPUs (AMD EPYC, Intel Xeon).", "r²SCAN+rVV10 search for a saddle in VASP, with the guest's vibrations and any trials of other spin states there (69 atoms): 4,441 s on 16 vCPUs (AMD EPYC).", "single points in VASP, with any trials of other spin states, by r²SCAN+rVV10, rev-vdW-DF2, RPBE+D3(0), 3 runs (68 to 69 atoms): 485 to 1,490 s each on 16 vCPUs (AMD EPYC, Intel Xeon).", "single points in VASP, with any trials of other spin states, by r²SCAN+rVV10, HSE06+D3(BJ), 3 runs (68 to 69 atoms): 262 to 859 s each on 32 vCPUs (AMD EPYC, Intel Xeon).", "single points in VASP, with any trials of other spin states, by r²SCAN+rVV10 (68 atoms): 4,122 s on 16 vCPUs (Intel Xeon).", "the guest's vibrations by finite differences, in r²SCAN+rVV10, in VASP (69 atoms): 1,206 s on 16 vCPUs (AMD EPYC).", "single points in VASP, with any trials of other spin states, by r²SCAN+rVV10, rev-vdW-DF2, RPBE+D3(0), 2 runs (1 to 2 atoms): 164 to 590 s each on 8 vCPUs (AMD EPYC).", "single points in VASP, with any trials of other spin states, by r²SCAN+rVV10, HSE06+D3(BJ), 2 runs (1 to 2 atoms): 159 to 284 s each on 8 vCPUs (AMD EPYC).", "single points in VASP, with any trials of other spin states, by r²SCAN+rVV10 (1 atoms): 207 s on 8 vCPUs (AMD EPYC).", "r²SCAN+rVV10 relaxation in VASP, with any trials of other spin states (2 atoms): 161 s on 8 vCPUs (Intel Xeon)."]}